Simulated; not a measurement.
{"material": "amorphous Sr₀.₉Zn₀.₁O₀.₈₆N₀.₁ on monolayer WS₂", "family": "amorphous insulators on monolayer channels", "design": {"channel": "WS2", "host": "Sr", "guest": "Zn", "share": 0.1, "nitrogen": 0.1}, "what": "one periodic stack of partly crystallised Sr₀.₉Zn₀.₁O₀.₈₆N₀.₁ and monolayer WS₂, with two interfaces", "formula": "Sr53W12Zn6H8N6O54S24", "method": "A stack is periodic, with one perfect trigonal prismatic sheet of 12 formula units between the two faces of a film of the insulator. The film was melted and quenched alone by the learned potential PET-MAD, with every mass set to 25 u, and four hydrogens on each face, which extra anions balance (two H₂O in an oxide). Restraints kept it within 21 Å, the anions apart, and each hydrogen on an anion near its face. That potential, with D3's dispersion, laid the sheet on the film and set the stack's height. Then r²SCAN+rVV10 relaxed its atoms for up to about eight steps at Γ, and r²SCAN at one other k-point lined up the sheet and the film's middle by the potentials at their atoms. The insulator's edges are medians over 6 cells of the glass alone, which PET-MAD quenched and r²SCAN relaxed. They are from PBE0 with 1/ε∞ of exact exchange, in one snapshot of PET-MAD's zero-point and 300 K vibrations. The sheet is cut from the 2H crystal, as r²SCAN+rVV10 relaxes that. Its edges are the free sheet's in HSE06, each moved as spin–orbit coupling moves r²SCAN's. The code is our DFT code, but for the crystal, the spin–orbit shifts and the glass's ε∞, which are VASP's.", "check_against_measurements": {"summary": "This method failed its check, against 20 barriers for holes by photoemission on MoS₂ and WS₂ of one or more layers. A change of insulator was 1.31 eV off (root mean square), where 0.5 was allowed and predicting no change gives 1.28. The values were 1.0 eV off, and the worst, one each of TiO₂ and ZnO, 2.5 eV. Three changes of channel on silica were 0.95 eV off, against 0.57. Six conduction edges by internal photoemission were from 0.4 eV too low to 1.4 eV too high. These figures are from before hydrogen was tethered to the anions in the melt. The channel's gap, which the barrier for electrons subtracts, is unchecked, as are the density, the permittivity and the bonds.", "properties": {}}, "caveats": ["The barriers rest on the dipoles of the film's faces, which the potential and the assumed amount of hydrogen set, and the standard errors leave that out. The potential feels no long-range field, and nothing keeps a film unpolarised. So a stack's barriers are for the film's middle, between faces whose own can differ by 2 eV. An insulator that is grown on a sheet may meet it quite differently, and its screening of the sheet's gap isn't included.", "A stack has a gap if r²SCAN gives it over 0.3 eV at its one k-point. The others are averaged in, and the mean is unsound if they are the majority.", "By our own rule, a cell is partly crystallised if its cations' strongest Bragg peak is over half a perfect crystal's. Glassy ones have 0.15 to 0.4 of it, and some lie between.", "The hybrid's gaps of these glasses can miss those of real films by about 2 eV either way. Silica's is 9.9 eV against a measured 8.9 (Afanas'ev and Stesmans, 2000).", "The quick quench leaves defects in some films, such as molecules of water, or silicon with under four anions."], "this_stack": {"electron_barrier_ev": null, "hole_barrier_ev": null, "r2scan_gap_at_one_k_point_ev": 0.119}, "mean_of_all_stacks": {"electron_barrier_ev": null, "hole_barrier_ev": null, "percent_with_a_gap": 6.25}, "partly_crystallised": true, "strongest_bragg_peak_of_the_cations": 0.51, "closest_pair_across_without_hydrogen": {"atoms": "S–N", "angstrom": 1.6}, "hydrogens_on_no_anion": 0, "quench_ps": 14.4, "structure_from_learned_potential": {"lattice_angstrom": [[10.97, 0.0, 0.0], [-5.485, 9.5, 0.0], [0.0, 0.0, 27.903]], "sites_fractional": [["W", 0.1794, 0.7086, 0.0445], ["S", 0.846, 0.3778, 0.9865], ["S", 0.8459, 0.3744, 0.0985], ["W", 0.3454, 0.0442, 0.043], ["S", 0.0163, 0.7145, 0.9906], ["S", 0.0113, 0.7087, 0.101], ["W", 0.178, 0.209, 0.0419], ["S", 0.8455, 0.8738, 0.9869], ["S", 0.8422, 0.8767, 0.0992], ["W", 0.3456, 0.5433, 0.042], ["S", 0.0124, 0.2092, 0.9857], ["S", 0.0108, 0.2098, 0.0972], ["W", 0.5118, 0.875, 0.0415], ["S", 0.1822, 0.5478, 0.9858], ["S", 0.1797, 0.5407, 0.0992], ["W", 0.5107, 0.3732, 0.0428], ["S", 0.1764, 0.0399, 0.9875], ["S", 0.1794, 0.0446, 0.0992], ["W", 0.6774, 0.7096, 0.0434], ["S", 0.3452, 0.3748, 0.986], ["S", 0.3453, 0.3762, 0.0975], ["W", 0.8449, 0.0418, 0.0418], ["S", 0.5124, 0.7089, 0.9859], ["S", 0.5098, 0.7089, 0.0986], ["W", 0.6786, 0.2097, 0.0418], ["S", 0.3419, 0.877, 0.9879], ["S", 0.3477, 0.8776, 0.0991], ["W", 0.8451, 0.5422, 0.0442], ["S", 0.5104, 0.2078, 0.986], ["S", 0.5144, 0.2093, 0.0985], ["W", 0.0106, 0.8773, 0.0449], ["S", 0.6759, 0.5417, 0.9888], ["S", 0.6762, 0.5407, 0.0993], ["W", 0.0136, 0.3779, 0.0418], ["S", 0.6778, 0.0421, 0.9856], ["S", 0.6786, 0.0434, 0.0967], ["Sr", 0.3384, 0.348, 0.359], ["Sr", 0.9805, 0.2067, 0.5157], ["O", 0.0864, 0.242, 0.3535], ["N", 0.4437, 0.3902, 0.5591], ["O", 0.858, 0.2171, 0.7709], ["N", 0.8763, 0.5572, 0.7617], ["Sr", 0.744, 0.3285, 0.7143], ["Sr", 0.5385, 0.2371, 0.5986], ["O", 0.3966, 0.9921, 0.5556], ["O", 0.1093, 0.981, 0.864], ["Sr", 0.711, 0.0142, 0.3716], ["Sr", 0.8715, 0.5621, 0.6132], ["O", 0.4521, 0.9147, 0.3313], ["Sr", 0.2852, 0.7721, 0.8008], ["O", 0.0807, 0.9646, 0.2223], ["Zn", 0.1719, 0.5606, 0.6101], ["Sr", 0.7499, 0.9996, 0.7139], ["O", 0.3807, 0.6695, 0.8563], ["N", 0.274, 0.4822, 0.6408], ["Sr", 0.5235, 0.4747, 0.2507], ["O", 0.0876, 0.3289, 0.865], ["Sr", 0.6139, 0.4324, 0.4298], ["O", 0.1556, 0.867, 0.452], ["N", 0.8006, 0.6679, 0.5277], ["Sr", 0.3939, 0.6918, 0.3802], ["O", 0.4324, 0.5855, 0.309], ["Sr", 0.3051, 0.4504, 0.817], ["Sr", 0.6403, 0.1035, 0.4873], ["O", 0.7575, 0.0278, 0.556], ["N", 0.1156, 0.6654, 0.5733], ["O", 0.642, 0.7984, 0.6589], ["O", 0.5961, 0.4231, 0.3378], ["Zn", 0.265, 0.6823, 0.9025], ["O", 0.5192, 0.56, 0.7582], ["Sr", 0.8488, 0.8964, 0.5994], ["Sr", 0.9778, 0.4417, 0.821], ["O", 0.6268, 0.9985, 0.2081], ["Sr", 0.0809, 0.005, 0.7081], ["Sr", 0.6598, 0.7908, 0.4746], ["O", 0.7446, 0.002, 0.8658], ["Sr", 0.521, 0.1636, 0.3529], ["Sr", 0.7099, 0.7114, 0.3285], ["Sr", 0.8221, 0.9193, 0.2126], ["O", 0.3127, 0.1252, 0.6574], ["O", 0.8543, 0.4972, 0.4229], ["O", 0.5275, 0.2232, 0.7665], ["O", 0.0778, 0.0599, 0.5431], ["Sr", 0.8465, 0.4851, 0.3296], ["O", 0.2784, 0.0906, 0.3218], ["O", 0.967, 0.446, 0.6673], ["Sr", 0.9668, 0.6983, 0.2345], ["O", 0.5076, 0.8732, 0.4477], ["O", 0.866, 0.8995, 0.7619], ["O", 0.5211, 0.8997, 0.763], ["O", 0.1133, 0.4521, 0.4825], ["O", 0.768, 0.3251, 0.5573], ["O", 0.6493, 0.438, 0.6641], ["O", 0.7615, 0.6699, 0.8533], ["O", 0.8159, 0.8649, 0.403], ["Zn", 0.025, 0.5748, 0.7233], ["N", 0.3257, 0.8717, 0.9309], ["Sr", 0.9325, 0.7356, 0.414], ["Sr", 0.2145, 0.8849, 0.6206], ["O", 0.1518, 0.5939, 0.3552], ["Sr", 0.8556, 0.5876, 0.9072], ["O", 0.1828, 0.5597, 0.7553], ["Sr", 0.5401, 0.89, 0.595], ["Sr", 0.4304, 0.0299, 0.7138], ["O", 0.8605, 0.1459, 0.4466], ["O", 0.4273, 0.3487, 0.8603], ["O", 0.9333, 0.4679, 0.2534], ["Sr", 0.0859, 0.3339, 0.7087], ["Sr", 0.9943, 0.3742, 0.3989], ["O", 0.9658, 0.7579, 0.3275], ["Sr", 0.0378, 0.0869, 0.4175], ["Zn", 0.4126, 0.5386, 0.5899], ["Sr", 0.3248, 0.1081, 0.4845], ["Sr", 0.0448, 0.8351, 0.5272], ["Sr", 0.7544, 0.6752, 0.705], ["Sr", 0.0297, 0.042, 0.3012], ["O", 0.4592, 0.6868, 0.543], ["Sr", 0.3089, 0.0101, 0.2446], ["Sr", 0.9261, 0.4967, 0.5035], ["Sr", 0.4269, 0.3495, 0.7043], ["O", 0.2147, 0.9226, 0.7598], ["O", 0.0958, 0.6819, 0.8695], ["Sr", 0.646, 0.1156, 0.8183], ["Sr", 0.1783, 0.2137, 0.1895], ["Zn", 0.6236, 0.5293, 0.5426], ["Sr", 0.3018, 0.755, 0.5002], ["O", 0.7685, 0.2387, 0.3388], ["O", 0.4205, 0.2423, 0.2083], ["O", 0.5272, 0.192, 0.4387], ["Sr", 0.2109, 0.8422, 0.3558], ["Sr", 0.8088, 0.2107, 0.2556], ["Sr", 0.334, 0.4583, 0.4853], ["Sr", 0.4272, 0.6713, 0.7067], ["O", 0.1989, 0.2329, 0.7624], ["Sr", 0.9737, 0.0959, 0.8256], ["Sr", 0.6251, 0.7679, 0.8268], ["Sr", 0.6418, 0.4578, 0.8101], ["Sr", 0.8434, 0.2213, 0.6149], ["Sr", 0.1541, 0.4808, 0.2764], ["O", 0.7517, 0.3484, 0.8665], ["O", 0.3176, 0.4783, 0.2103], ["Sr", 0.2098, 0.2252, 0.6039], ["O", 0.2475, 0.7562, 0.2358], ["O", 0.6285, 0.1045, 0.6584], ["Zn", 0.1741, 0.8896, 0.902], ["O", 0.7383, 0.6815, 0.239], ["O", 0.7491, 0.9305, 0.2943], ["Sr", 0.9766, 0.7858, 0.8066], ["Sr", 0.3035, 0.131, 0.8134], ["Sr", 0.4929, 0.8057, 0.2648], ["O", 0.2698, 0.2549, 0.4411], ["O", 0.9789, 0.1225, 0.6556], ["O", 0.973, 0.8058, 0.6473], ["O", 0.5047, 0.5807, 0.4259], ["O", 0.0052, 0.19, 0.2397], ["H", 0.6042, 0.0094, 0.1757], ["H", 0.3281, 0.519, 0.179], ["H", 0.469, 0.2513, 0.1786], ["H", 0.2396, 0.7235, 0.2032], ["H", 0.7374, 0.9971, 0.9003], ["H", 0.7302, 0.3022, 0.8975], ["H", 0.4219, 0.3548, 0.8946], ["H", 0.0904, 0.3194, 0.8993]]}, "structure_after_r2scan": {"lattice_angstrom": [[10.97, 0.0, 0.0], [-5.485, 9.5, 0.0], [0.0, 0.0, 27.903]], "sites_fractional": [["W", 0.2087, 0.7567, 0.0431], ["S", 0.8619, 0.4105, 0.9862], ["S", 0.8612, 0.4097, 0.0977], ["W", 0.3643, 0.0707, 0.0413], ["S", 0.0351, 0.75, 0.9876], ["S", 0.0313, 0.7468, 0.0991], ["W", 0.1961, 0.2467, 0.0409], ["S", 0.8656, 0.9117, 0.985], ["S", 0.8653, 0.9148, 0.0983], ["W", 0.3642, 0.5826, 0.0414], ["S", 0.0304, 0.2473, 0.9844], ["S", 0.0279, 0.2468, 0.0971], ["W", 0.5157, 0.911, 0.041], ["S", 0.1992, 0.5835, 0.9847], ["S", 0.198, 0.5802, 0.0984], ["W", 0.5277, 0.4106, 0.0416], ["S", 0.197, 0.0779, 0.9852], ["S", 0.199, 0.0783, 0.0974], ["W", 0.7001, 0.7492, 0.0422], ["S", 0.3629, 0.4143, 0.9854], ["S", 0.3633, 0.4147, 0.097], ["W", 0.8657, 0.078, 0.0406], ["S", 0.5319, 0.7482, 0.985], ["S", 0.5294, 0.7482, 0.0981], ["W", 0.6943, 0.2437, 0.0409], ["S", 0.3584, 0.9108, 0.983], ["S", 0.3633, 0.9151, 0.1036], ["W", 0.8616, 0.5778, 0.0426], ["S", 0.5284, 0.2441, 0.9843], ["S", 0.5307, 0.2438, 0.0973], ["W", 0.0301, 0.9137, 0.0426], ["S", 0.6927, 0.5791, 0.9869], ["S", 0.6944, 0.578, 0.0987], ["W", 0.0295, 0.4138, 0.0413], ["S", 0.6938, 0.0758, 0.9848], ["S", 0.6952, 0.0774, 0.0961], ["Sr", 0.353, 0.3577, 0.3694], ["Sr", 0.987, 0.1456, 0.5071], ["O", 0.1075, 0.25, 0.3477], ["N", 0.4151, 0.3683, 0.5627], ["O", 0.8518, 0.2105, 0.7714], ["N", 0.8699, 0.547, 0.7639], ["Sr", 0.7365, 0.3175, 0.7131], ["Sr", 0.5292, 0.2253, 0.5999], ["O", 0.4078, 0.9896, 0.5539], ["O", 0.0975, 0.9775, 0.8642], ["Sr", 0.6946, 0.989, 0.3709], ["Sr", 0.8595, 0.5565, 0.615], ["O", 0.4618, 0.8928, 0.3316], ["Sr", 0.2808, 0.7669, 0.7998], ["O", 0.0745, 0.9613, 0.2126], ["Zn", 0.1619, 0.5612, 0.6121], ["Sr", 0.7442, 0.9946, 0.7129], ["O", 0.3806, 0.6704, 0.8571], ["N", 0.2609, 0.479, 0.6437], ["Sr", 0.5119, 0.4557, 0.2576], ["O", 0.0842, 0.3254, 0.8646], ["Sr", 0.6365, 0.4492, 0.435], ["O", 0.1741, 0.8628, 0.4534], ["N", 0.7705, 0.6524, 0.5395], ["Sr", 0.3802, 0.6826, 0.3847], ["O", 0.4257, 0.5707, 0.3154], ["Sr", 0.3027, 0.4481, 0.8177], ["Sr", 0.6493, 0.1073, 0.4854], ["O", 0.7598, 0.0123, 0.5534], ["N", 0.1032, 0.6588, 0.5714], ["O", 0.6324, 0.7896, 0.6609], ["O", 0.599, 0.4173, 0.3413], ["Zn", 0.2717, 0.6957, 0.9023], ["O", 0.5123, 0.5531, 0.7599], ["Sr", 0.8373, 0.874, 0.6027], ["Sr", 0.9725, 0.4338, 0.8196], ["O", 0.6314, 0.9759, 0.2077], ["Sr", 0.073, 0.9948, 0.7096], ["Sr", 0.6503, 0.7708, 0.4769], ["O", 0.7382, 0.9977, 0.8653], ["Sr", 0.5114, 0.1501, 0.3542], ["Sr", 0.7218, 0.7021, 0.3305], ["Sr", 0.8184, 0.8991, 0.2129], ["O", 0.3018, 0.1153, 0.6593], ["O", 0.8655, 0.4825, 0.4289], ["O", 0.5193, 0.2149, 0.7657], ["O", 0.0815, 0.0071, 0.5579], ["Sr", 0.8426, 0.4613, 0.3314], ["O", 0.2881, 0.0703, 0.307], ["O", 0.9584, 0.4382, 0.6668], ["Sr", 0.9491, 0.6726, 0.2328], ["O", 0.5158, 0.8719, 0.4468], ["O", 0.8554, 0.8916, 0.764], ["O", 0.5143, 0.8936, 0.7623], ["O", 0.0706, 0.3849, 0.4923], ["O", 0.7457, 0.3087, 0.5575], ["O", 0.6398, 0.4293, 0.6662], ["O", 0.7576, 0.6634, 0.8535], ["O", 0.8235, 0.8032, 0.4119], ["Zn", 0.0161, 0.5683, 0.7223], ["N", 0.3376, 0.8961, 0.9262], ["Sr", 0.9845, 0.7135, 0.4031], ["Sr", 0.1899, 0.8973, 0.6083], ["O", 0.131, 0.5805, 0.36], ["Sr", 0.862, 0.5896, 0.9048], ["O", 0.176, 0.5513, 0.7568], ["Sr", 0.5405, 0.8847, 0.595], ["Sr", 0.4194, 0.0192, 0.7118], ["O", 0.8519, 0.1021, 0.4392], ["O", 0.4243, 0.3437, 0.8609], ["O", 0.9288, 0.4487, 0.2559], ["Sr", 0.0763, 0.3267, 0.7098], ["Sr", 0.9871, 0.3453, 0.4041], ["O", 0.963, 0.7418, 0.3175], ["Sr", 0.0211, 0.0505, 0.4023], ["Zn", 0.3953, 0.5298, 0.5923], ["Sr", 0.3195, 0.1022, 0.4877], ["Sr", 0.0022, 0.8023, 0.5131], ["Sr", 0.7448, 0.6652, 0.7075], ["Sr", 0.0521, 0.0481, 0.2927], ["O", 0.4458, 0.6741, 0.5433], ["Sr", 0.3071, 0.0068, 0.2252], ["Sr", 0.9288, 0.4763, 0.5105], ["Sr", 0.4187, 0.3406, 0.7055], ["O", 0.2106, 0.9202, 0.7627], ["O", 0.1001, 0.6874, 0.8708], ["Sr", 0.6384, 0.1089, 0.8174], ["Sr", 0.1789, 0.2303, 0.1859], ["Zn", 0.5953, 0.5117, 0.5505], ["Sr", 0.3142, 0.778, 0.5015], ["O", 0.7606, 0.2178, 0.3422], ["O", 0.4148, 0.2514, 0.2014], ["O", 0.5201, 0.2032, 0.439], ["Sr", 0.2158, 0.8203, 0.3274], ["Sr", 0.8036, 0.1871, 0.2585], ["Sr", 0.3084, 0.4382, 0.4914], ["Sr", 0.419, 0.6638, 0.7073], ["O", 0.1927, 0.2275, 0.7638], ["Sr", 0.968, 0.0927, 0.8247], ["Sr", 0.6245, 0.7649, 0.8251], ["Sr", 0.6374, 0.4499, 0.8097], ["Sr", 0.8446, 0.2145, 0.6097], ["Sr", 0.1435, 0.4404, 0.285], ["O", 0.7487, 0.3459, 0.8671], ["O", 0.3206, 0.4941, 0.2152], ["Sr", 0.1934, 0.2156, 0.6077], ["O", 0.242, 0.756, 0.2422], ["O", 0.6284, 0.0999, 0.6577], ["Zn", 0.1703, 0.8897, 0.8994], ["O", 0.7216, 0.6619, 0.2386], ["O", 0.7734, 0.9281, 0.2967], ["Sr", 0.9719, 0.7812, 0.8052], ["Sr", 0.2986, 0.1271, 0.8141], ["Sr", 0.4882, 0.7765, 0.2641], ["O", 0.1963, 0.2052, 0.4534], ["O", 0.9689, 0.1128, 0.6582], ["O", 0.9582, 0.7897, 0.6552], ["O", 0.472, 0.5483, 0.4295], ["O", 0.0164, 0.1991, 0.2398], ["H", 0.6047, 0.9877, 0.1759], ["H", 0.3401, 0.5341, 0.1834], ["H", 0.4767, 0.2817, 0.1741], ["H", 0.2102, 0.6772, 0.2205], ["H", 0.7323, 0.9914, 0.8997], ["H", 0.7245, 0.2953, 0.8971], ["H", 0.4277, 0.357, 0.895], ["H", 0.0903, 0.3171, 0.8988]]}, "definitions": "The barrier for holes is the channel's valence edge less the insulator's, and that for electrons is the insulator's conduction edge less the channel's. By our own rule, the glass's valence edge passes over one filled level for every 20 anions, which in oxides usually puts it 0.2 to 0.7 eV under the highest, and with nitrogen can put it further. Its conduction edge passes over up to as many empty levels that are spread over fewer than ten atoms.", "notes_on_the_results": {"why_null": "Most of this design's stacks have no gap, so charge can cross their interfaces and pin the line-up. The mean barriers are left null, as are those of each stack with no gap."}, "run_times": ["r²SCAN and HSE06 on the channel in our DFT code, 2 runs (3 to 12 atoms): 22 to 28 s each on 16 vCPUs (AMD EPYC, Intel Xeon).", "melt, quench and vibrations of the glass with PET-MAD, 6 runs (104 atoms): 2,010 to 2,328 s each on 4 vCPUs (AMD EPYC).", "r²SCAN relaxation of the glass in our DFT code, 6 runs (104 atoms): 210 to 1,118 s each on 16 vCPUs (AMD EPYC, Intel Xeon).", "levels of the glass in our DFT code, once with HSE06 and twice with dielectric-dependent PBE0, 6 runs (104 atoms): 412 to 640 s each on 16 vCPUs (AMD EPYC, Intel Xeon).", "melt and quench of the film with PET-MAD, 16 runs (127 atoms): 1,657 to 3,925 s each on 4 vCPUs (AMD EPYC).", "relaxation of the sheet on the film with PET-MAD and D3, 16 runs (163 atoms): 245 to 634 s each on 4 vCPUs (AMD EPYC).", "r²SCAN+rVV10 relaxation of the stack in our DFT code, 16 runs (163 atoms): 104 to 286 s each on 16 vCPUs (AMD EPYC, Intel Xeon)."]}